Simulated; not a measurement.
{"material": "amorphous Ti₅₇Hf₂₆Ta₁₇ oxide", "nominal_atomic_percent": {"Hf": 8.43, "O": 67.59, "Ta": 5.51, "Ti": 18.48}, "how_its_cells_were_made": "The learned potential PET-MAD-S 1.6 cooled 6 melts of about 100 atoms (starting temperature 3000 to 4200 K) at 67 to 93 K/ps, with its pressure corrected to DFT's, to 45% of their starting temperature, and then to 300 K in a few ps. VASP, in r²SCAN+rVV10 without spin, then relaxed each glass's atoms and volume at 0 K. Springs kept the hot anions from pairing. So fast a quench leaves more disorder than a real glass has, and the composition may really crystallise or unmix.", "cell": "Number 6 of 6. One cell's values scatter about the glass's.", "atoms_in_the_cell": {"Hf": 8, "O": 69, "Ta": 6, "Ti": 19}, "structure": {"method": "A learned potential's quench, last relaxed in r²SCAN+rVV10 by our DFT code.", "cubic_cell_side_angstrom": 10.587, "positions_angstrom": {"Hf": [[2.71, 9.2, 1.88], [10.18, 10.39, 2.1], [4.51, 0.47, 7.71], [10.12, 1.81, 5.4], [7.02, 5.68, 7.3], [5.14, 8.77, 10.23], [4.78, 4.73, 4.01], [0.23, 5.27, 6.62]], "O": [[10.25, 4.22, 4.77], [1.81, 5.66, 5.0], [6.57, 5.14, 5.31], [2.15, 7.28, 0.86], [8.04, 1.55, 1.53], [8.77, 0.98, 6.66], [9.63, 8.22, 2.48], [4.48, 3.89, 9.04], [4.21, 3.83, 5.7], [2.18, 7.2, 8.75], [8.76, 5.17, 6.42], [3.02, 3.9, 3.3], [6.89, 7.76, 7.02], [7.26, 4.93, 9.21], [0.12, 2.92, 7.07], [3.85, 1.28, 4.02], [1.55, 2.59, 4.78], [6.01, 3.3, 3.15], [4.8, 6.33, 7.46], [3.17, 9.48, 10.47], [8.73, 2.04, 9.22], [4.04, 9.24, 3.49], [10.24, 4.86, 8.6], [0.24, 7.18, 6.59], [3.29, 2.17, 1.33], [4.53, 7.0, 5.0], [0.79, 9.22, 0.8], [4.47, 6.72, 9.96], [7.95, 9.96, 8.79], [8.6, 6.8, 8.45], [4.93, 9.1, 8.29], [1.36, 2.58, 9.59], [1.55, 8.08, 3.19], [4.35, 9.7, 6.07], [6.98, 7.99, 10.23], [9.84, 7.01, 0.21], [9.06, 8.85, 6.08], [9.63, 3.98, 0.13], [7.09, 8.29, 2.53], [5.78, 1.02, 6.1], [4.84, 4.72, 1.33], [3.86, 1.39, 9.42], [6.62, 3.14, 0.31], [4.62, 8.01, 1.49], [0.94, 3.12, 2.24], [6.35, 8.71, 4.76], [6.44, 0.58, 3.55], [2.07, 9.78, 8.08], [10.42, 8.91, 8.49], [6.03, 10.55, 0.15], [8.01, 2.69, 5.04], [2.21, 4.68, 7.44], [6.18, 5.99, 3.02], [1.64, 0.28, 2.62], [2.34, 8.33, 5.84], [3.65, 6.36, 2.97], [8.68, 9.78, 0.67], [0.46, 5.62, 2.47], [2.69, 4.91, 10.35], [8.36, 3.92, 2.68], [8.94, 10.11, 3.75], [9.75, 1.72, 3.35], [10.34, 1.27, 0.71], [3.09, 1.64, 6.95], [8.67, 6.63, 4.23], [7.79, 5.89, 0.96], [0.53, 0.04, 5.72], [6.74, 3.58, 7.33], [6.33, 1.43, 8.56]], "Ta": [[8.25, 8.51, 4.33], [0.83, 9.08, 6.72], [3.1, 2.87, 10.2], [8.17, 7.85, 1.04], [7.7, 0.61, 10.23], [9.77, 2.8, 1.62]], "Ti": [[7.42, 2.02, 3.3], [8.94, 5.56, 9.84], [1.21, 4.41, 3.65], [2.54, 1.97, 3.01], [3.69, 6.09, 0.91], [4.99, 10.56, 4.52], [7.26, 1.87, 6.73], [5.35, 7.63, 3.25], [1.63, 8.77, 9.58], [8.26, 4.88, 4.59], [2.63, 7.23, 4.46], [8.63, 8.56, 7.88], [6.64, 4.48, 1.61], [3.34, 5.79, 8.6], [5.15, 8.05, 6.58], [0.49, 7.2, 1.7], [10.3, 2.98, 8.9], [6.19, 3.29, 9.13], [2.69, 3.18, 6.26]]}}, "density": {"method": "The volume that VASP's r²SCAN+rVV10 gave after the learned potential's quench.", "known_error": "It was 4% from the measured density (root mean square) in 45 oxide glasses and dense films.", "g_per_cm3": 6.34}, "thermal_conductivity": {"method": "Calculated by the harmonic theory of Allen and Feldman, in r²SCAN+rVV10 without spin, by our plane-wave PAW DFT code. That relaxed the cell's atoms again at its volume, to 0.003 eV/Å, and found its force constants by perturbation theory, at 500 eV and Γ. They were interpolated to 4×4×4 wavevectors, with the long-ranged forces of the Born charges. A mode's diffusivity sums its couplings to the others by the heat flux, and we gave that sum's delta function a Gaussian's standard deviation of 1.2 meV, which is four spacings of the lower half of the modes. The modes have Bose–Einstein statistics, and the structure is frozen at every temperature. Anharmonicity, the long free paths of sound waves, any electrons' heat and a film's interfaces are left out.", "known_error": "It usually reads low, and it failed its check on films. For about 55 bulk oxide glasses at room temperature, it gave a median 0.8 of the measured value, and 0.65 to 1.1 for eight in ten. About a quarter of those were measured as diffusivities, which we multiplied by our own heat capacities. For 19 oxide and nitride films the median was 0.8 too, but that range was 0.5 to 1.6, and it predicted the changes between one laboratory's films no better than assuming none. In–Zn and In–Ga–Zn oxides read 0.45 to 0.75, and no oxide of Hf or Zr could be checked. Other temperatures are nearly unchecked, and the cold values can be much lower still, as Si₃N₄'s was at 100 K.", "at_300_k_w_per_m_k": 0.956, "along_x_y_and_z_at_300_k_w_per_m_k": [0.909, 0.938, 1.02], "by_temperature_w_per_m_k": {"100 K": 0.42, "150 K": 0.612, "200 K": 0.762, "250 K": 0.874, "300 K": 0.956, "400 K": 1.06, "500 K": 1.12, "600 K": 1.16}}, "dielectric_response": {"method": "Perturbation theory in r²SCAN+rVV10 by our DFT code, on a shifted 2×2×2 mesh, with the ions' part from the harmonic modes at Γ. One soft mode can dominate that part in a cell.", "known_error": "These weren't themselves checked against measurements. In 356 oxide cells both constants were a median 2% above those of a method in VASP, whose static constant erred by about 25% against measured oxides. That one was 1.6 to 1.8 times too high for five of nine films with much La or Zr, and only 0.4 to 0.6 of the four highest measured constants, those of Nb₂O₅, SrTa₂O₆, LaLuO₃ and a bismuth borate.", "electronic_dielectric_constant": 5.26, "static_dielectric_constant": 29.2, "mean_born_charges_e": {"Hf": 5.45, "O": -2.64, "Ta": 6.39, "Ti": 5.26}}, "run_times": ["r²SCAN+rVV10 relaxation, perturbation theory with a field and Allen–Feldman sums in our DFT code (102 atoms): 692 s on 16 vCPUs (AMD EPYC)."]}